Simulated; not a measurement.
{"molecule": "OsO3F2", "what": "The cross section and rate for the ionisation of difluorotrioxoosmium by electrons, with its polarisability, in the gas", "formula": "F2O3Os", "about": "Each species is calculated as one molecule in vacuum, in its lowest form found. Molecules are chosen to fill series, and some have never been made.", "series": ["The ions of OsOₙF2, in the gas", "The ions of OsO3Fₙ, in the gas"], "method": {"structure": "The lowest form found of the neutral, a singlet, from starts that the learned potential OrbMol-v2 proposed. It was relaxed in ωB97X-D3(BJ), in PySCF.", "cross_section": "The binary-encounter-Bethe (BEB) model of Kim and Rudd (Phys. Rev. A 50, 3954), a formula with no fitted constant, on the binding and kinetic energies of Hartree–Fock orbitals from PySCF 2.15.1. Those are in def2-TZVP. The level with the largest share (100%) of the orbital that ωB97X-D3(BJ)'s ion lacks is moved to ωB97M-V's vertical ionisation energy, as is any that lies above that, and the others keep Hartree–Fock's energies, which are often too deep. The rates depend strongly on those levels, so they're rougher than the peak. It's the total over all the ions that a collision gives, but leaves out excitation followed by autoionisation. Orbitals of like energies are listed together. Atoms beyond Ne have that basis uncontracted, and SBKJC core potentials, after Huo and Kim (Chem. Phys. Lett. 319, 576). Ionisation from those cores is left out.", "on_G₀W₀'s_levels": "The same sum, on ωB97X-D3(BJ)'s orbitals in that basis, with their binding energies from PySCF's G₀W₀ (density-fitted, by analytic continuation), and with no level moved. Each estimates a band of the photoelectron spectrum, without spin–orbit coupling, though beyond about 20 eV a real band often breaks up into satellites. Levels that DFT puts deeper than 40 eV only keep DFT's energies, and are marked so. A level's make-up is Löwdin's, in the free atoms' orbitals.", "dipole_and_polarisability": "ωB97M-V without its VV10 term, in PySCF, with all electrons in x2c-TZVPPall and diffuse functions. The polarisability is the electronic part alone, from the dipole in small static fields."}, "checks_against_measurements": ["On 1 measured peak cross section of a transition metal's compound, BEB on Hartree–Fock's levels is off by 0.30 Å² (2.0%), but that is too few to judge. BEB on G₀W₀'s levels is off by 9.7%.", "The rates, and the cross sections away from the peak, aren't checked.", "On 23 measured first photoelectron bands of transition metals' compounds (mostly closed shells), G₀W₀ is off by a mean of 0.25 eV (2.6%) and at most 0.7 eV, which passes the limit of 5% that was set beforehand. Their deeper levels aren't checked.", "On 16 measured polarisabilities (of hydrides, halides, three metallocenes and OsO4), ωB97M-V is off by a mean of 0.31 Å³ (3.6%), which passes the limit of 6% that was set beforehand, as do its trends. It had no case like this one, so this counts as unchecked."], "doubts": ["Some of these results are doubtful; see the notes after them."], "vertical_ionisation_energy_eV": {"ωB97M-V": 13.27, "PBE0-D3(BJ)": 13.2, "r²SCAN-D4": 13.2, "B2GP-PLYP-D3(BJ)": 15.09, "CCSD(T)": 13.8}, "Hartree–Fock_orbitals_[binding_eV,kinetic_eV,electrons]": [[14.5, 63.8, 2, "moved to the ionisation energy"], [16.2, 81.5, 4], [16.4, 67.4, 6], [18.0, 81.1, 2], [18.4, 81.9, 4], [19.0, 68.3, 2], [21.1, 58.7, 4], [21.6, 60.3, 4], [21.7, 73.2, 2], [37.5, 83.3, 4], [38.8, 78.4, 2], [43.1, 105.1, 4], [71.8, 56.8, 6], [117.2, 43.2, 2], [563.9, 794.7, 6], [715.9, 1013.4, 4]], "BEB_cross_section_Å²": {"15 eV": 0.0759, "20 eV": 0.862, "30 eV": 3.51, "50 eV": 6.58, "70 eV": 7.92, "100 eV": 8.6, "200 eV": 7.98, "500 eV": 5.3, "1000 eV": 3.38}, "its_peak": {"eV": 116, "Å²": 8.66}, "BEB_rate_coefficient_for_Maxwellian_electrons_m³_per_s": {"kT = 2 eV": {"value": 1.8e-17, "with_the_methods'_highest_and_lowest_ionisation_energies": [1.2e-17, 1.8e-17]}, "kT = 3 eV": {"value": 3.1e-16, "with_the_methods'_highest_and_lowest_ionisation_energies": [2.5e-16, 3.1e-16]}, "kT = 5 eV": {"value": 3.8e-15, "with_the_methods'_highest_and_lowest_ionisation_energies": [3.4e-15, 3.8e-15]}, "kT = 10 eV": {"value": 3.3e-14, "with_the_methods'_highest_and_lowest_ionisation_energies": [3.1e-14, 3.3e-14]}}, "on_G₀W₀'s_levels": {"G₀W₀_levels_[binding_eV,kinetic_eV,electrons,make-up]": [[13.6, 69.9, 2, "84% O 2p"], [14.0, 70.0, 6, "89% O 2p"], [14.0, 86.7, 4, "71% F 2p, 25% O 2p"], [15.6, 80.7, 4, "85% F 2p"], [16.0, 82.0, 2, "82% F 2p"], [16.4, 70.0, 2, "67% O 2p"], [18.4, 55.9, 4, "49% Os 5d, 28% O 2p"], [18.4, 60.6, 4, "49% O 2p, 38% Os 5d"], [18.9, 75.1, 2, "53% F 2p, 27% Os 5d"], [31.2, 84.3, 4, "83% O 2s"], [32.2, 79.0, 2, "75% O 2s"], [36.8, 105.9, 4, "92% F 2s"], [63.8, 56.9, 6, "97% Os 5p", "DFT's"], [104.6, 43.8, 2, "96% Os 5s", "DFT's"], [526.5, 793.9, 6, "100% O 1s", "DFT's"], [674.3, 1012.9, 4, "100% F 1s", "DFT's"]], "BEB_cross_section_Å²": {"15 eV": 0.218, "20 eV": 1.85, "30 eV": 5.18, "50 eV": 8.73, "70 eV": 10.1, "100 eV": 10.7, "200 eV": 9.69, "500 eV": 6.32, "1000 eV": 4.0}, "its_peak": {"eV": 107, "Å²": 10.8}, "BEB_rate_coefficient_for_Maxwellian_electrons_m³_per_s": {"kT = 2 eV": 4.2e-17, "kT = 3 eV": 6.4e-16, "kT = 5 eV": 6.7e-15, "kT = 10 eV": 4.9e-14}, "agreement": "Its first level, at 13.62 eV, is 3% above ωB97M-V's vertical ionisation energy. Its peak is 24% above that on Hartree–Fock's levels, and its rate at kT = 3 eV is 106% above theirs."}, "in_ωB97M-V": {"dipole_moment_D": 0.0, "mean_polarisability_Å³": 7.61}, "atoms_in_ωB97X-D3(BJ)_Å": "Os 0.000 0.000 0.000; O 1.099 -0.679 1.069; O -0.588 -0.905 -1.283; O -0.509 1.584 0.214; F -1.420 -0.601 1.076; F 1.418 0.603 -1.077", "notes_on_the_results": {"doubts": ["ωB97M-V is 0.53 eV from CCSD(T) for the vertical ionisation energy, so the main value is unsure.", "The double hybrid lies 1.82 eV outside the other functionals' range for the vertical ionisation energy. Either side may be wrong, as where one determinant describes a species badly.", "In ωB97M-V, OsO3F2⁺ at the neutral's structure is a mixture of spins (⟨S²⟩ is 1.18, against 0.75 for a pure doublet), and no energy is corrected for that."]}, "run_times": ["ωB97X-D3(BJ) relaxations of a neutral species, with its vibrations, and its single points in four functionals and with spin–orbit coupling, and its ions at that structure, its Hartree–Fock orbitals and its dipole in small fields, in PySCF (6 atoms): 817 s on 8 vCPUs (Intel Xeon).", "ωB97X-D3(BJ) single points of a neutral and its cation, with the neutral's Hartree–Fock orbitals and G0W0 levels, in PySCF (6 atoms): 52 s on 4 vCPUs (AMD EPYC)."]}